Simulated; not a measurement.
{"formula": "La3RuAg2", "space_group": "Immm", "property": "optical response and colour of a metal", "method": {"name": "r²SCAN", "program": "dft", "known_error": "In our tests on 21 metals, its reflectance near 633 nm missed the measured one by 4 percentage points in the median, but by 19 to 28 in copper, TiN and AuAl₂, and in an earlier test by 38 in VN."}, "notes": ["The spectrum is that of independent particles, without local fields or spin–orbit coupling. The free electrons' damping isn't calculated, but taken as 0.1 eV. The transitions between bands are smeared by 0.1 eV, and their lifetimes, which would smooth peaks and dips, are left out.", "A reflectance is a flat surface's at normal incidence, and the colour is that of its mirror reflection in daylight. They and ε are means over polarisations. The film is free-standing and has that mean ε, and the sunlight is AM1.5G. The sphere is far smaller than the wavelength, and a value for a range is a mean over photon energy. The dip is the lowest clear local minimum from 390 to 750 nm, and its place is only rough.", "r²SCAN puts the filled d bands of Ag too high, so any transitions from them begin too low, in a true metal by some tenths of an eV. r²SCAN misplaces the f levels of La, so the transitions from or to them are unreliable.", "The lowest plasmon is taken as the first energy at which ε₁ rises through zero with an ε₂ under 2, or under 5 if that zero is sharp. The strongest peak of energy loss can lie far higher. Over 8 eV ε₁ often grazes zero, so the plasmon can be many eV wide, and another zero could have counted. Its energy hasn't been tested against measurement."], "values": {"unscreened_plasma_energy_of_free_electrons_eV": 3.47, "least_unscreened_plasma_energy_over_polarisations_eV": 3.31, "polarisation_of_plasmon_and_onset": "none, as they are those of the mean ε", "lowest_plasmon_eV": 10.54, "interband_onset_eV": null, "reflectance_percent": {"450 nm": 51, "550 nm": 52, "633 nm": 59, "650 nm": 60}, "permittivity_at_633_nm": {"ε1": -5.2, "ε2": 19}, "dip_in_reflectance": {"wavelength_nm": 510, "reflectance_percent": 48}, "interband_ε2": {"0.5 eV": 57, "0.75 eV": 31, "1 eV": 29, "1.25 eV": 26, "1.5 eV": 24, "2 eV": 18, "3 eV": 14, "5 eV": 4.1}, "plasmonic_quality_−ε1/ε2_at_633_nm": 0.28, "colour_CIELAB": {"L*": 78, "a*": 6, "b*": 2, "C*": 6}, "sunlight_absorbed_by_an_opaque_piece_percent": 42, "daylight_through_a_10_nm_film_percent": 29, "width_of_hyperbolic_range_eV": 0.0, "absorption_of_a_small_sphere_in_water_um2_per_um3": {"400 to 700 nm": 17, "700 to 1350 nm": 5.5}, "mean_interband_ε2_from_800_to_2500_nm": 30}, "structure": {"cell": {"a": 4.097, "b": 6.081, "c": 13.966}, "sites": [["La", "2a", 0, 0, 0], ["La", "4i", 0, 0, 0.3649], ["Ru", "2d", 0.5, 0, 0.5], ["Ag", "4j", 0.5, 0, 0.1832]], "relaxed_in": "r²SCAN", "starting_structure": "a calculated one from the Alexandria database"}, "ground_state": {"method": "r²SCAN", "program": "dft", "energy_above_hull_meV_per_atom": 116, "magnetic_order": "none"}, "notes_on_the_results": {"notes": ["The free electrons' plasma energy is 3.47 eV (3.4 along a, 3.7 along b and 3.3 along c). With the transitions between bands, the lowest plasmon lies at 10.54 eV, where the mean ε₁ rises through zero and ε₂, with the free electrons' part, is 0.59.", "Up to 8 eV, the mean ε₂ of the transitions between bands has a local peak of 5.2 at 6.0 eV. It is already over 1 at 0.3 eV, the lowest energy that is looked at, so no onset is given. A clear window, in which it stays under 1 just above the plasmon, is looked for only where the plasmon lies under 5 eV.", "At 633 nm, depending on the polarisation, it reflects 60% along a, 60% along b and 58% along c, a contrast of 3 points by the unrounded values.", "Between 0.5 and 5 eV, a small sphere of it in water absorbs with its most prominent peak at 4.85 eV, where its cross-section for each volume is 115 μm² per μm³ and ε is −2.5 + 4.3i for the polarisation that absorbs most. The sphere's plasmon needs ε₁ near −3.5 and a small ε₂.", "From 0.81 eV to 1.75 eV, ε₁ is negative for one polarisation and positive for another, and that is the widest of several such stretches. But to count as hyperbolic it has to be larger in size than ε₂ in both, and no such range is 0.05 eV wide. Within that stretch it comes nearest at 1.32 eV, where ε is 9.5 + 27i along a, −12 + 29i along b and 0.26 + 21i along c."]}, "run_times": {"this_property": ["r²SCAN single point with independent-particle optics (6 atoms, 432 k-points, 134 bands, k·p interpolation between the k-points): 3.4 min on 4 vCPUs (Intel Xeon)."]}}